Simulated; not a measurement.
{"formula": "NaLaTiO4", "space_group": "P4/nmm", "property": "refractive index and optical absorption", "method": {"name": "r²SCAN by independent particles, moved to HSE06's gap, without excitons, local fields, phonons or spin–orbit coupling", "program": "dft", "known_error": "In our tests on 54 crystals with direct gaps over 1.2 eV, it missed the refractive index measured below the gap by 3% on average, while Abbe numbers were about a quarter too high, and absorption near the edge was often only half the measured."}, "notes": ["r²SCAN misplaces the f levels of La, so the transitions from or to them are unreliable.", "The onsets share the error of HSE06's gap. In our tests on 35 oxides of early transition metals to which it gave over 4 eV, HSE06's gap was always wider than the measured one, mostly an edge of absorption, by 1.0 eV on average.", "The remaining notes are on the crystal's structure and ground state.", "In a wide-gap oxide of Ti, V, Nb, Ta, Mo or W, the gap in r²SCAN is typically 0 to 15% below the measured edge of absorption, by our tests."], "values": {"refractive_index_at_long_wavelengths": 2.0, "electronic_permittivity": 4.01, "refractive_index_at_589_nm": 2.05, "refractive_index_at_589_nm_by_polarisation": {"across c": 2.03, "along c": 2.08}, "birefringence_at_long_wavelengths": 0.059, "birefringence_at_589_nm": 0.057, "abbe_number": 32, "onset_of_direct_absorption_at_1_per_μm_eV": 4.42, "onset_above_band_gap_eV": 0.17, "onset_of_direct_absorption_at_10_per_μm_eV": 5.48, "direct_absorption_at_589_nm_per_μm": 0, "efficiency_of_an_ideal_solar_cell_0.5_μm_thick_by_direct_absorption_percent": 0.0}, "structure": {"origin_choice": 2, "cell": {"a": 3.756, "c": 13.123}, "sites": [["Na", "2c", 0.25, 0.25, 0.0832], ["La", "2c", 0.25, 0.25, 0.3898], ["Ti", "2c", 0.25, 0.25, 0.777], ["O", "2c", 0.25, 0.25, 0.5709], ["O", "2c", 0.25, 0.25, 0.9094], ["O", "4f", 0.75, 0.25, 0.2593]], "relaxed_in": "r²SCAN", "starting_structure": "a calculated one from the Materials Project"}, "ground_state": {"method": "r²SCAN", "program": "dft", "energy_above_hull_meV_per_atom": 2, "magnetic_order": "none"}, "notes_on_the_results": {"notes": ["Every transition is moved up by 1.24 eV, which makes the least direct gap 4.37 eV, as in HSE06. The band gap in HSE06 is 4.25 eV, and without phonons nothing is absorbed between the two.", "The transition across r²SCAN's least direct gap, at Γ, is forbidden or nearly so: its Kane energy 2|p|²/m is under 0.01 eV. The first transition at that point whose mean Kane energy is 1 eV or more lies 0.17 eV higher.", "Some polarisation reaches 1 per μm at 4.39 eV, and at 5.62 eV all of them do, a spread of 1.22 eV. By axis, it is first reached at 4.39 eV across c and 5.62 eV along c.", "Up to 11 eV, the mean ε₂, smoothed, has peaks of 5.3 at 7.1 eV and 6.2 at 9.7 eV."]}, "run_times": {"this_property": ["HSE06 single point with band energies (14 atoms, 36 k-points, bands at 4 k-points): 17 s on 16 vCPUs (AMD EPYC).", "r²SCAN single point with independent-particle optics, 2 runs (14 atoms, 128 k-points): 16 s (1 k-point for the optics, 57 empty bands) and 3.4 min (75 empty bands) on 4 vCPUs (AMD EPYC).", "Together these used 19 vCPU-minutes."]}}